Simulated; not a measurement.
{"formula": "C2H18N8O8P2", "space_group": "P-1", "property": "refractive index and optical absorption", "method": {"name": "r²SCAN+rVV10 by independent particles, moved to HSE06's gap, without excitons, local fields, phonons or spin–orbit coupling", "program": "dft", "known_error": "In our tests on 54 crystals with direct gaps over 1.2 eV, it missed the refractive index measured below the gap by 3% on average, while Abbe numbers were about a quarter too high, and absorption near the edge was often only half the measured."}, "notes": ["Local fields would lower the index and the absorption most for light polarised perpendicular to its chains.", "The onsets share the error of HSE06's gap. In our tests on 19 crystals other than halides to which it gave over 6 eV, HSE06 missed the measured gap, mostly an edge of absorption, by 0.65 eV on average, and was usually too narrow.", "The remaining notes are on the crystal's structure and ground state.", "The gap in r²SCAN+rVV10 is typically 20 to 30% too narrow, by our tests."], "values": {"refractive_index_at_long_wavelengths": 1.58, "electronic_permittivity": 2.49, "refractive_index_at_589_nm": 1.59, "refractive_index_at_589_nm_by_polarisation": {"at 7° from b": 1.51, "at 33° from c": 1.61, "at 24° from a": 1.64}, "birefringence_at_long_wavelengths": 0.126, "birefringence_at_589_nm": 0.133, "abbe_number": 64, "onset_of_direct_absorption_at_1_per_μm_eV": 7.1, "onset_above_band_gap_eV": 0.37, "onset_of_direct_absorption_at_10_per_μm_eV": 7.3, "direct_absorption_at_589_nm_per_μm": 0, "efficiency_of_an_ideal_solar_cell_0.5_μm_thick_by_direct_absorption_percent": 0.0}, "structure": {"cell": {"a": 6.736, "b": 6.649, "c": 7.363, "alpha": 84.74, "beta": 80.24, "gamma": 81.77}, "sites": [["C", "2i", 0.0567, 0.2425, 0.4457], ["H", "1a", 0, 0, 0], ["H", "1d", 0.5, 0, 0], ["H", "2i", 0.0752, 0.2329, 0.7211], ["H", "2i", 0.0888, 0.2382, 0.1655], ["H", "2i", 0.22, 0.7055, 0.6319], ["H", "2i", 0.221, 0.7159, 0.3945], ["H", "2i", 0.3142, 0.2156, 0.26], ["H", "2i", 0.4119, 0.3314, 0.6163], ["H", "2i", 0.4132, 0.086, 0.6369], ["H", "2i", 0.444, 0.488, 0.8447], ["P", "2i", 0.2874, 0.7487, 0.9995], ["O", "2i", 0.0572, 0.8239, 0.0336], ["O", "2i", 0.3086, 0.5829, 0.8544], ["O", "2i", 0.3624, 0.6537, 0.1741], ["O", "2i", 0.4071, 0.9213, 0.9067], ["N", "2i", 0.1536, 0.2425, 0.5897], ["N", "2i", 0.1608, 0.2318, 0.2765], ["N", "2i", 0.1454, 0.7494, 0.5231], ["N", "2i", 0.3668, 0.2147, 0.5606]], "relaxed_in": "r²SCAN+rVV10", "starting_structure": "a calculated one from the Materials Project"}, "ground_state": {"method": "r²SCAN+rVV10", "program": "dft", "energy_above_hull_meV_per_atom": 96, "magnetic_order": "none"}, "notes_on_the_results": {"notes": ["Every transition is moved up by 1.16 eV, which makes the least direct gap 6.88 eV, as in HSE06. The band gap in HSE06 is 6.73 eV, and without phonons nothing is absorbed between the two.", "The transition across r²SCAN+rVV10's least direct gap, at Γ, is forbidden or nearly so: its Kane energy 2|p|²/m is under 0.01 eV. The first transition at that point whose mean Kane energy is 1 eV or more lies 0.73 eV higher.", "Some polarisation reaches 1 per μm at 7.05 eV, and at 7.48 eV all of them do, a spread of 0.42 eV. The first polarisation lies at 37° from a and the last at 21° from b, 80° apart.", "Up to 14 eV, the mean ε₂, smoothed, has peaks of 3.0 at 7.7 eV and 2.1 at 11.6 eV."]}, "run_times": {"this_property": ["HSE06 single point with band energies (38 atoms, 3×3×3 k-mesh, bands at 7 k-points): 27 s on 16 vCPUs (AMD EPYC).", "r²SCAN+rVV10 single point with independent-particle optics, 2 runs (38 atoms, 60 k-points): 24 s (1 k-point for the optics, 63 empty bands) and 3.2 min (89 empty bands) on 16 vCPUs (AMD EPYC).", "Together these used 65 vCPU-minutes."]}}